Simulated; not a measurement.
{"material": "amorphous SiO₂/largely crystalline HfO₂ with an oxide layer of 75% Pr and 25% Zr", "family": "dipole layers between amorphous silica and largely crystalline hafnia", "design": {"dopant": "Zr", "codopant": "Pr", "share": 75}, "added_cations_1e14_per_cm2": {"Pr": 5.44, "Zr": 1.81}, "method": "Learned potentials made this structure. NEP89 quenched the two films, and PET-MAD relaxed them, and then, with every mass set to 25 u, melted the middle of the stack at 5000 K, held it at 3200 K for 4.5 ps, cooled it to 1400 K in 9 ps and then to 100 K, and relaxed it. r²SCAN in our DFT code at 500 eV (PAW, Γ point, dipole correction) then relaxed it for up to 12 steps, towards 0.12 eV/Å. Atoms tagged 0 stayed where the potentials put them, and those tagged 2 moved as one body. The undoped stacks' and crystalline oxides' values were calculated beforehand in our DFT code, with the same PAW files. A threshold shift is the vacuum step of a blank, which is the same stack with a layer of HfO₂, less this stack's. The learned potential is poor for open 4f shells, so it melted La in place of Pr, and only the DFT relaxation tells the two apart. There Pr is trivalent, with its 4f electrons held in the core, so their levels are left out of the gap.", "check_against_measurements": {"summary": "This method missed its check against measured shifts twice. At first, against the stack with no layer, only three of La, Al, Y, Mg and Sc had the right sign, where four were asked. The blank was brought in after that, and Ti, Ta, Sr and three lanthanides were tried, the last with Y standing in for them in the melt. Differences between layers were then 0.32 V off (root mean square), where 0.25 was allowed and predicting no change gives 0.44. Against the blank, ten of the 11 shifts were too negative, and two of the three measured as positive weren't reproduced. The most negative shift was about twice the largest reported for it, and for the four new elements with negative measured shifts, differences were no better than predicting none. So the check supports a large change's direction, and not its size. Most measured doses are unknown, and two values are inferred from abstracts. The other elements, and the gap, thickness and energy, are unchecked.", "properties": {"threshold shift": {"bar": "missed, with differences between layers 0.32 V off, where 0.25 was allowed and predicting no change gives 0.44, and two of three measured positive shifts not reproduced", "least_change_taken_as_resolved": "0.75 V"}}}, "limits": "There is no silicon channel, gate metal or fixed charge, and the layer was put at the interface by hand. The potentials have no explicit long-range electrostatics. PET-MAD's energies favour large dipoles more than r²SCAN's do, so it probably exaggerates differences between layers. The slab's free faces can set its gap. The melt's height is fixed by an assumed volume for each oxide, which the added thickness mostly repeats.", "caution": "Some of these results are doubtful; see the notes after them.", "zero_of_the_shifts": "The blank only adds HfO₂ to HfO₂, which should shift nothing, yet its vacuum step lies 0.26 ± 0.05 V from that of the stack with no layer, for an unknown cause. So the zero of these shifts is unsure by about that much, and those from the blank were mostly more negative than the measured ones.", "cells": 128, "threshold_shift_V": {"mean": -0.411, "standard_error": 0.062}, "added_thickness_angstrom": {"mean": 2.804, "standard_error": 0.021}, "slab_gap_r2SCAN_plus_HSE06_opening_eV": {"mean": 4.973, "standard_error": 0.034}, "energy_per_cation_from_crystalline_oxide_eV": {"mean": -0.261, "standard_error": 0.03}, "single_cells_shifts_V": [0.11, 0.44, -0.93, -1.26, -0.44, -0.01, -1.21, -1.23, -0.64, -0.25, 0.3, 0.93, -0.02, 0.16, -0.5, -0.28, -0.81, -0.61, -0.7, 0.2, -1.33, -1.02, 0.55, -0.83, -0.84, 0.2, -0.07, -0.79, -0.53, 0.19, -0.45, -0.74, -0.7, -0.93, -0.1, 0.94, -0.61, -1.0, -0.54, -0.91, -0.09, 0.03, -1.04, -1.98, -1.37, 0.92, 0.04, -0.97, 0.02, -1.49, -0.63, -0.17, -1.02, -1.16, 0.57, -0.67, -0.39, -0.96, -0.94, -1.02, -0.65, -0.72, 0.28, -0.8, -0.54, -1.04, -0.34, -0.44, 0.41, -1.32, 0.1, 0.61, 0.5, -0.03, 0.01, -1.21, -0.46, 0.55, 0.0, -0.22, -1.63, -0.11, -0.64, -1.55, -0.56, -0.46, -0.16, 0.4, -0.63, 0.02, 0.24, -0.63, 1.34, 0.1, -0.8, 0.69, -2.16, -0.16, -1.98, -2.04, -1.0, -0.31, 0.56, -0.17, 0.07, -1.01, -0.39, -0.18, 0.74, -0.62, 0.08, -0.94, -1.76, -0.16, -0.13, -1.31, -0.04, -0.84, 0.12, -0.49, -0.23, 0.16, 1.39, -1.33, 0.35, -1.2, 0.36, 0.21], "report": "Means over 128 cells, each ± its standard error. Learned potentials melted, quenched and relaxed them, and r²SCAN relaxed their middles further.\nThreshold shift from the blank: −0.41 ± 0.06 V. Single cells scatter by 0.70 V, with quartiles of −0.93, −0.44 and +0.08 V.\nThat is a dipole of −0.15 ± 0.02 D for each added cation, counted positive where the hafnia's side is positive.\nFrom the stack with no layer, the shift would be −0.15 ± 0.06 V. The check against measurements didn't settle which zero is better.\nFormal ionic charges on the same atoms, with no electronic screening, would give −0.24 ± 0.29 V from the blank.\nIn 4 of the cells, HSE06 at fixed atoms moves the shift by +0.02 ± 0.02 V. That isn't included.\nNo measured shift was compared for Pr.\nNo measured shift was compared for Zr.\nPr: effective coordination number 5.5, with Pr–O bonds of 2.42 Å. Of its oxygens, 46% also bind Si and 55% Hf. Its depths have a standard deviation of 2.1 Å.\nZr: effective coordination number 5.1, with Zr–O bonds of 2.07 Å. Of its oxygens, 36% also bind Si and 53% Hf. Its depths have a standard deviation of 1.9 Å.\nAgainst the stack with no layer, Si–O–Si bridges change by −3.0 ± 0.2 a cell, and oxygens on just one Si by +6.0 ± 0.4. Against the blank, whose HfO₂ itself opens about two bridges, they change by −0.9 ± 0.2 and +1.9 ± 0.4.\nThickness added to the stack with no layer: +2.80 ± 0.02 Å. The melt was held 2.88 Å taller, by an assumed 39.6 Å³ for each added cation with its oxygen, so this thickness mostly repeats an input.\nGap of the whole slab: 4.97 ± 0.03 eV, against 5.09 in the blank. It is r²SCAN's mean of 3.96 eV, plus the 1.01 eV that HSE06 adds in 4 of the cells.\nIn r²SCAN the highest filled state lies 95% on O, with 22% in the two unmelted outer layers. In r²SCAN the lowest empty state lies 44% on O, 37% on Hf, 8% on Pr, 7% on Zr, with 51% in the two unmelted outer layers. A state's shares are as our DFT code divides it among the atoms, and another division would give other shares.\nEnergy to take in a cation from Pr₂O₃ (space group 206, relaxed in r²SCAN in VASP) and ZrO₂ (space group 14, relaxed in r²SCAN in VASP): −0.26 ± 0.03 eV. It includes what the fast quench leaves in the glass.\nThe learned potential is poor for open 4f shells, so it melted La in place of Pr, and only the DFT relaxation tells the two apart. There Pr is trivalent, with its 4f electrons held in the core, so their levels are left out of the gap.\nr²SCAN's root mean square force on the melted atoms was 0.21 eV/Å before it relaxed them. The largest force left in a cell has a median of 0.10 eV/Å, and is at most 0.94.", "notes_on_the_results": {"known_limit": "Where our DFT code holds a lanthanide's 4f shell in the core, it uses pslibrary's PAW files with an added f projector. That projector was set by agreement with VASP, so a repeat in VASP isn't wholly independent. "}, "run_times": ["melt and quench of 2 cells with the learned potential PET-MAD, 64 runs (165 atoms): 2,134 to 5,197 s each on 4 vCPUs (AMD EPYC, Intel Xeon).", "r²SCAN relaxation in our DFT code, 128 runs (165 atoms): 143 to 984 s each on 16 vCPUs (AMD EPYC, Intel Xeon).", "HSE06 single point in our DFT code, 4 runs (165 atoms): 661 to 1,002 s each on 16 vCPUs (AMD EPYC, Intel Xeon)."]}